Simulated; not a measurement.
{"formula": "NaLa2PaSe6", "space_group": "R3", "property": "spin–orbit splittings at the band edges", "method": {"name": "r²SCAN with spin–orbit coupling", "program": "dft", "known_error": "In our tests on 11 semiconductors with no atom heavier than tellurium, r²SCAN's split-off energies were typically 5% under the measured ones (in Carrier and Wei, arXiv:cond-mat/0403409), while its gaps are usually too narrow, and its spin splittings have had only one test against measurement (Sakano et al., arXiv:1205.3005)."}, "notes": ["The bands, and so the gap, were made self-consistent with spin–orbit coupling, with no atom moved.", "Coordinates of k are in the reciprocal axes of the conventional cell.", "The remaining notes are on the crystal's structure and ground state.", "Few compounds of Pa have been made, so a missing competing phase is likelier than usual.", "The gap in r²SCAN+rVV10 is typically 20 to 30% too narrow, by our tests.", "With spin–orbit coupling a gap in r²SCAN+rVV10 is usually too narrow, so it needn't be nearer the real one than the gap without."], "structure": {"cell": {"a": 7.436, "c": 19.291}, "sites": [["Na", "3a", 0, 0, 0], ["La", "3a", 0, 0, 0.2068], ["La", "3a", 0, 0, 0.7178], ["Pa", "3a", 0, 0, 0.5125], ["Se", "9b", 0.0035, 0.3802, 0.7703], ["Se", "9b", 0.042, 0.6604, 0.2703]], "relaxed_in": "r²SCAN+rVV10", "starting_structure": "a calculated one from the Alexandria database"}, "values": {"r²SCAN_gap_without_the_coupling_eV": 2.0, "r²SCAN_gap_with_the_coupling_eV": 1.83, "valence_top_at": "near k = (0.04, 0.38, 1.17)", "conduction_bottom_at": "near k = (0.08, 0.5, 0.08)", "valence_spin_splitting_meV": 48, "valence_spin_splitting_coefficient_α_eV_Å": 0.26, "conduction_spin_splitting_meV": 44}, "ground_state": {"method": "r²SCAN+rVV10", "program": "dft", "energy_above_hull_meV_per_atom": 84, "magnetic_order": "none"}, "notes_on_the_results": {"notes": ["Without the coupling, the conduction edge at the zone-boundary point k = (0.5, 0, 0.5) has three levels within 314 meV. With it, the second pair of levels there lies 284 meV higher than the first, and the third 370 meV higher. The closest fit to one threefold level has a split-off energy of 157 meV. That doesn't count as a value, since they may be unrelated f levels of La or Pa.", "Without the coupling, the valence edge isn't a threefold level that lies clear of the other bands, so it gets no split-off energy.", "Spins at the valence edge: the band's two branches lie 48 meV apart. The edge lies 0.120 Å⁻¹ from the zone-boundary point k = (0, 0.5, 1), where time reversal makes them meet, and 19 meV higher than the band there. Near that point they part by 2αk, with a linear coefficient α of 0.26 eV Å roughly along [1 −3 1], 0.11 roughly along [3 2 0], and 0.08 at right angles to both. The spins mix Rashba's pattern with a radial one. Their component along any one axis makes up at most 78% of their squared length, with each direction of k weighted by its splitting squared. The points that are equivalent to it, or nearly, have other axes, and over them all the share is 75%. Rashba's pattern makes up 34% of the spins' squared length, with the same weights.", "Spins at the conduction edge: the band's two branches lie 44 meV apart. The edge is a valley away from the k-points at which time reversal makes them meet, so it has no linear coefficient. Of such points the band comes nearest to the edge at the zone-boundary point k = (0.5, 0, 0.5), 15 meV higher, near which its branches part by 2αk, with α of 0.14 eV Å roughly along [2 −1 −3], 0.08 roughly along [1 −3 1], and next to nothing at right angles to both."]}, "run_times": {"this_property": ["r²SCAN single point, 2 runs (10 atoms): 19 s (3×3×3 k-mesh) and 29 s (5×5×5 k-mesh) on 4 vCPUs (Intel Xeon).", "r²SCAN single point with band energies, 2 runs (10 atoms, 3×3×3 k-mesh): 34 s (bands at 29 k-points) and 38 s (bands at 42 k-points) on 4 vCPUs (Intel Xeon).", "r²SCAN+SOC single point with band energies (10 atoms, 3×3×3 k-mesh, with a search for the band edges over many further k-points): 37 s on 16 vCPUs (Intel Xeon).", "Together these used 18 vCPU-minutes."]}}